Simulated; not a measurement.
{"molecule": "BMe(NMe3)", "what": "How methyl(trimethylamine)boron ionises, takes up an electron and breaks into ions, in the gas", "formula": "C4H12BN", "ligands": {"Me": "methyl", "NMe3": "trimethylamine"}, "about": "Each species is calculated as one molecule in vacuum, in its lowest form found. Molecules are chosen to fill series, and some have never been made.", "series": ["The ions of MMe(NMe3), in the gas", "The ions of B(NMe3)X, in the gas", "The ions of BMeL (L neutral), in the gas", "The ions of BMeₙ(NMe3), in the gas", "Ions by the loss of Me from MMe(NMe3), in the gas", "Ions by the loss of X from B(NMe3)X, in the gas", "Ions by the loss of Me from BMeL (L neutral), in the gas", "Ions by the loss of Me from BMeₙ(NMe3), in the gas", "Ions by the loss of NMe3 from MMe(NMe3), in the gas", "Ions by the loss of NMe3 from B(NMe3)X, in the gas", "Ions by the loss of L from BMeL (L neutral), in the gas", "Ions by the loss of NMe3 from BMeₙ(NMe3), in the gas"], "method": {"program": "PySCF 2.15.1, with density fitting. Our own code converges most of its orbitals, by direct minimisation, moves the atoms, and does some of its sums in a faster order.", "structures": "Relaxed in ωB97X-D3(BJ) and def2-TZVP (def2-SVP on C and H past 12 atoms), with core potentials beyond Kr, and with diffuse s and p functions for an anion. Differences of its forces gave the harmonic vibrations. Hirshfeld's charges and spins rest on spherical, spin-restricted Hartree–Fock atoms in their ground configurations, with fractional fillings.", "search": "A neutral's shapes, conformers and spins were searched with the learned potential OrbMol-v2, and then with DFT. Each ion was relaxed in its likely spins, first in def2-SVP, from the neutral's structure, from forms that the potential proposed and, with up to 8 atoms, from stretched and bent ones. It's the lowest form that any start reached, even if its bonds changed. Other isomers weren't searched for, and may lie lower.", "energies": "Differences of single points on those structures, with all electrons and scalar relativity (X2C), in x2c-TZVPPall with diffuse s, p and d functions (on H, x2c-TZVPall with a diffuse s). Each electronic state is the lowest found in ωB97X-D3(BJ), and the other methods start from it. Open shells are unrestricted, and so is a singlet where that was found to lower it. The main method is ωB97M-V, whose VV10 term is added after convergence, and B2GP-PLYP is a double hybrid. Each species has the spin that is lowest in ωB97M-V, unless all three other functionals put another lower. PBE0, and r²SCAN more so, tend to spread a hole or an extra electron too widely, which makes such ions too stable. An anion counts only if it holds its electron, in ωB97M-V and at its own structure, since the energy of one that doesn't depends on the basis.", "CCSD(T)": "On BHandHLYP's determinant of the same state, in x2c-QZVPPall with diffuse s to f functions (on H, x2c-TZVPPall with diffuse s and p). The empty orbitals are cut to the natural ones with fillings over about 10⁻⁴, and MP2 adds the rest. The valence is correlated, with the outer core of groups 1 to 12 and the filled d shell of groups 13 and 14. It isn't extrapolated to a complete basis.", "shared_terms": "Every method's value includes the same spin–orbit shift, from two-component X2C with Boettger's screening, in a split-valence basis, with 30% exact and 70% non-collinear Slater exchange, whose spin part is scaled where a transition metal's spin would otherwise change. In tests that scaling itself lowered a state by up to 0.14 eV (2% of an ionisation energy), and which states had it isn't recorded. The shift can also miss much of a degenerate level's lowering, which matters most in small radicals of heavy metals. Adiabatic values and thresholds are for 0 K, with the same unscaled zero-point energies. Vertical ones have none. An affinity is positive where the anion lies below the neutral.", "neutrals_whose_search_was_refined_in_PBE0-D3(BJ)_in_dft": ["CH3", "BMe", "NMe3"]}, "checks_against_measurements": ["On 58 measured vertical ionisation energies of main-group molecules (all closed-shell, and mostly halides, hydrides and organics), ωB97M-V is off by a mean of 0.14 eV (1.3%), which passes the limit of 3% that was set beforehand, as do its trends. It had no case like this one, so this counts as unchecked.", "On 34 measured adiabatic ionisation energies of main-group molecules (mostly small hydrides, halides and alkyls, and none of Ga, In, Sn or Zn), ωB97M-V is off by a mean of 0.16 eV (1.6%), which passes the limit of 3% that was set beforehand, as do its trends. It had no case like this one, so this counts as unchecked.", "On 16 measured thresholds of dissociative ionisation (of halomethanes, three hydrides and three carbonyls), ωB97M-V is off by a mean of 0.25 eV (2.1%), which passes the limit of 3% that was set beforehand, as do its trends. It had no case like this one, so this counts as unchecked.", "Vertical affinities and the other thresholds have no check of their own."], "check_of_the_search": "120 of these molecules, of up to 25 atoms, were drawn at random and calculated again from other starts, with twice the search. Of 63 main-group ones, 59 kept their ionisation energies and adiabatic affinity within 0.05 eV (about 0.5% of an ionisation energy), and in 1 a value changed by over 0.2 eV or only one search found the ion. Of 57 with a transition metal, 54 kept their ionisation energies and adiabatic affinity within 0.05 eV (about 0.5% of an ionisation energy), and in none a value changed by over 0.2 eV or only one search found the ion.", "check_in_a_second_code": "Psi4 1.11 repeated ωB97M-V's single points for 56 small molecules drawn at random, from its own first guess and with no search for the electronic state. Of 99 adiabatic ionisation energies and affinities, 88 agree within 0.02 eV (about 0.2% of an ionisation energy, or 1% of an affinity), and 9 differ by over 0.1 eV. In 8 of those Psi4's total energies are the higher, as they would be if it stopped in a higher state. The median difference is 0.3 meV. ", "ionisation": {"vertical_ionisation_energy": {"eV": {"ωB97M-V": 5.86, "PBE0-D3(BJ)": 5.59, "r²SCAN-D4": 5.52, "B2GP-PLYP-D3(BJ)": 5.65, "CCSD(T)": 5.88}, "agreement": "They agree on its sign, and span 0.36 eV (6% of ωB97M-V's).", "of_which_eV": {"spin–orbit": 0.0}}, "adiabatic_ionisation_energy": {"eV": {"ωB97M-V": 5.3, "PBE0-D3(BJ)": 5.03, "r²SCAN-D4": 4.96, "B2GP-PLYP-D3(BJ)": 5.08, "CCSD(T)": 5.34}, "agreement": "They agree on its sign, and span 0.38 eV (7% of ωB97M-V's).", "of_which_eV": {"zero-point": 0.03, "spin–orbit": 0.0}}, "the_ion's_relaxation_from_the_neutral's_structure_in_ωB97M-V_eV": -0.59, "the_orbital_that_is_emptied_in_ωB97M-V": {"percent_on": {"B 2p": 47, "B 2s": 32, "H 1s": 6, "C 2p": 5, "beyond the free atoms' filled and partly filled shells": 5}, "rms_radius_Å": 1.6, "without_that_electron_it_is_a": "doublet"}}, "attachment": {"notes": ["At the neutral's structure, BMe(NMe3)⁻ isn't bound in these calculations, so no vertical affinity is given.", "The lowest form found of BMe(NMe3)⁻ doesn't hold its electron in ωB97M-V.", "With its dipole of 5.8 D in ωB97M-V, the neutral may hold an electron very weakly at its own structure, farther out than these bases reach."]}, "breaking": {"a_threshold_is": "The least energy that an electron has to bring, for two parts at rest in their lowest forms. An ion can appear later than that, since no barrier or rate of breaking is calculated, and attachment happens only at the molecule's resonances, which aren't calculated either. A negative threshold means that the step gives out energy. To break a bond into neutrals or an ion pair, an electron usually has to excite the molecule first, which can take several eV more than the energy given. Only the breaks that are listed were calculated, and another, such as one within a ligand or the loss of H2 or HX, may need less.", "breaks": [{"parts": [{"species": "B(NMe3)", "name": "(trimethylamine)boron", "spins": {"B(NMe3)": "doublet", "B(NMe3)⁺": "singlet"}, "in_ωB97M-V_eV": {"adiabatic ionisation energy": 5.05}, "notes": ["The lowest form found of B(NMe3)⁻ doesn't hold its electron in ωB97M-V."]}, {"species": "CH3", "name": "methyl radical", "spins": {"CH3": "doublet", "CH3⁺": "singlet", "CH3⁻": "singlet"}, "in_ωB97M-V_eV": {"adiabatic ionisation energy": 9.74, "adiabatic electron affinity": 0.05}}], "thresholds": [{"bond dissociation energy at 0 K": "BMe(NMe3) → B(NMe3) + CH3", "eV": {"ωB97M-V": 3.65, "PBE0-D3(BJ)": 3.47, "r²SCAN-D4": 3.28, "B2GP-PLYP-D3(BJ)": 3.47, "CCSD(T)": 3.53}, "agreement": "They agree on its sign, and span 0.37 eV (10% of ωB97M-V's).", "of_which_eV": {"zero-point": -0.23, "spin–orbit": 0.0}}, {"dissociative ionisation": "e⁻ + BMe(NMe3) → B(NMe3)⁺ + CH3 + 2 e⁻", "eV": {"ωB97M-V": 8.7, "PBE0-D3(BJ)": 8.81, "r²SCAN-D4": 8.73, "B2GP-PLYP-D3(BJ)": 8.63, "CCSD(T)": 8.64}, "agreement": "They agree on its sign, and span 0.18 eV (2% of ωB97M-V's).", "of_which_eV": {"zero-point": -0.22, "spin–orbit": 0.0}, "dissociation_energy_of_BMe(NMe3)⁺_into_these_in_ωB97M-V_eV": 3.4}, {"dissociative ionisation": "e⁻ + BMe(NMe3) → B(NMe3) + CH3⁺ + 2 e⁻", "eV": {"ωB97M-V": 13.39, "PBE0-D3(BJ)": 13.46, "r²SCAN-D4": 13.44, "B2GP-PLYP-D3(BJ)": 13.25, "CCSD(T)": 13.34}, "agreement": "They agree on its sign, and span 0.21 eV (2% of ωB97M-V's).", "of_which_eV": {"zero-point": -0.19, "spin–orbit": 0.0}, "dissociation_energy_of_BMe(NMe3)⁺_into_these_in_ωB97M-V_eV": 8.09}, {"dissociative attachment": "e⁻ + BMe(NMe3) → B(NMe3) + CH3⁻", "eV": {"ωB97M-V": 3.6, "PBE0-D3(BJ)": 3.54, "r²SCAN-D4": 3.41, "B2GP-PLYP-D3(BJ)": 3.52, "CCSD(T)": 3.48}, "agreement": "They agree on its sign, and span 0.19 eV (5% of ωB97M-V's).", "of_which_eV": {"zero-point": -0.26, "spin–orbit": 0.0}}, {"ion pair": "e⁻ + BMe(NMe3) → B(NMe3)⁺ + CH3⁻ + e⁻", "eV": {"ωB97M-V": 8.65, "PBE0-D3(BJ)": 8.88, "r²SCAN-D4": 8.86, "B2GP-PLYP-D3(BJ)": 8.68, "CCSD(T)": 8.59}, "agreement": "They agree on its sign, and span 0.29 eV (3% of ωB97M-V's).", "of_which_eV": {"zero-point": -0.25, "spin–orbit": 0.0}}]}, {"parts": [{"species": "BMe", "name": "methylboron", "spins": {"BMe": "singlet", "BMe⁺": "doublet"}, "in_ωB97M-V_eV": {"adiabatic ionisation energy": 8.79}, "notes": ["No form of BMe⁻ was found that holds its electron and lies less than 1 eV above BMe, in ωB97X-D3(BJ) and without zero-point energy."]}, {"species": "NMe3", "name": "trimethylamine", "spins": {"NMe3": "singlet", "NMe3⁺": "doublet"}, "in_ωB97M-V_eV": {"adiabatic ionisation energy": 7.72}, "notes": ["No form of NMe3⁻ was found that holds its electron and lies less than 1 eV above NMe3, in ωB97X-D3(BJ) and without zero-point energy."]}], "thresholds": [{"bond dissociation energy at 0 K": "BMe(NMe3) → BMe + NMe3", "eV": {"ωB97M-V": 0.5, "PBE0-D3(BJ)": 0.63, "r²SCAN-D4": 0.67, "B2GP-PLYP-D3(BJ)": 0.54, "CCSD(T)": 0.56}, "agreement": "They agree on its sign, and span 0.17 eV (34% of ωB97M-V's).", "of_which_eV": {"zero-point": -0.16, "spin–orbit": 0.0}}, {"dissociative ionisation": "e⁻ + BMe(NMe3) → BMe⁺ + NMe3 + 2 e⁻", "eV": {"ωB97M-V": 9.29, "PBE0-D3(BJ)": 9.16, "r²SCAN-D4": 9.02, "B2GP-PLYP-D3(BJ)": 9.15, "CCSD(T)": 9.42}, "agreement": "They agree on its sign, and span 0.40 eV (4% of ωB97M-V's).", "of_which_eV": {"zero-point": -0.16, "spin–orbit": 0.0}, "dissociation_energy_of_BMe(NMe3)⁺_into_these_in_ωB97M-V_eV": 3.99}, {"dissociative ionisation": "e⁻ + BMe(NMe3) → BMe + NMe3⁺ + 2 e⁻", "eV": {"ωB97M-V": 8.22, "PBE0-D3(BJ)": 8.19, "r²SCAN-D4": 8.13, "B2GP-PLYP-D3(BJ)": 8.25, "CCSD(T)": 8.38}, "agreement": "They agree on its sign, and span 0.25 eV (3% of ωB97M-V's).", "of_which_eV": {"zero-point": -0.21, "spin–orbit": 0.0}, "dissociation_energy_of_BMe(NMe3)⁺_into_these_in_ωB97M-V_eV": 2.93}]}], "notes": ["In ωB97M-V the lowest dissociative ionisation here is e⁻ + BMe(NMe3) → BMe + NMe3⁺ + 2 e⁻, at 8.22 eV. It's the lowest in the other methods too."]}, "structures": [{"species": "BMe(NMe3)", "spin": "singlet", "spins_relaxed": ["singlet", "triplet"], "starts_relaxed": {"by the learned potential": 82, "by DFT": 3}, "in_ωB97X-D3(BJ)": {"parts": [{"part": "B", "count": 1, "Hirshfeld_charge_e": -0.23}, {"part": "Me", "count": 1, "distances_Å": {"B–C": 1.592}, "Hirshfeld_charge_e": -0.13}, {"part": "NMe3", "count": 1, "distances_Å": {"B–N": 1.707}, "Hirshfeld_charge_e": 0.35}], "angles_degrees": {"C–B–N": [106]}, "zero_point_energy_eV": 4.414, "atoms_Å": "B 0.000 0.000 0.000; C -0.736 -1.411 0.003; H -1.840 -1.463 -0.076; H -0.303 -2.070 -0.764; H -0.457 -1.871 0.975; C -2.086 1.396 -0.323; N -1.089 1.096 0.727; C -0.335 2.329 1.051; C -1.735 0.582 1.953; H -2.738 0.528 -0.475; H -1.542 1.607 -1.257; H -2.690 2.272 -0.038; H -1.019 3.094 1.460; H 0.447 2.082 1.779; H 0.158 2.680 0.138; H -2.368 -0.279 1.709; H -2.348 1.366 2.426; H -0.950 0.264 2.655"}}, {"species": "BMe(NMe3)⁺", "spin": "doublet", "⟨S²⟩_in_ωB97M-V": 0.75, "starts_relaxed": {"by the learned potential": 20, "by DFT": 2}, "in_ωB97X-D3(BJ)": {"parts": [{"part": "B", "count": 1, "Hirshfeld_charge_e": 0.23, "Hirshfeld_spin": 0.74}, {"part": "Me", "count": 1, "distances_Å": {"B–C": 1.531}, "Hirshfeld_charge_e": 0.07, "Hirshfeld_spin": 0.11}, {"part": "NMe3", "count": 1, "distances_Å": {"B–N": 1.534}, "Hirshfeld_charge_e": 0.71, "Hirshfeld_spin": 0.15}], "angles_degrees": {"C–B–N": [126]}, "zero_point_energy_eV": 4.449, "atoms_Å": "B 0.000 0.000 0.000; C -0.494 -0.121 1.445; H 0.327 -0.317 2.151; H -1.103 0.723 1.808; H -1.136 -1.026 1.471; C -0.227 0.304 -2.470; N -0.682 0.792 -1.124; C -0.215 2.210 -0.918; C -2.179 0.722 -1.037; H 0.866 0.370 -2.521; H -0.687 0.929 -3.248; H -0.538 -0.741 -2.593; H -0.588 2.579 0.045; H 0.883 2.234 -0.935; H -0.612 2.826 -1.737; H -2.607 1.316 -1.856; H -2.508 1.123 -0.072; H -2.494 -0.325 -1.136"}}], "run_times": ["search over shapes, conformers and spins, with the learned potential OrbMol-v2, 2 runs (14 to 18 atoms): 57 to 100 s each on 4 vCPUs (AMD EPYC).", "ωB97X-D3(BJ) relaxations of a neutral species, with its vibrations, and its single points in four functionals and with spin–orbit coupling, and its ions at that structure, its Hartree–Fock orbitals and its dipole in small fields, in PySCF (18 atoms): 363 s on 8 vCPUs (AMD EPYC).", "CCSD(T) in a quadruple-zeta basis, in PySCF, 3 runs (18 atoms): 169 to 1,035 s each on 16 vCPUs (AMD EPYC).", "search over the ions' shapes, conformers and spins, with the learned potential OrbMol-v2, 5 runs (4 to 18 atoms): 14 to 52 s each on 4 vCPUs (AMD EPYC).", "ωB97X-D3(BJ) relaxations of a cation, with its vibrations, and its single points in four functionals and with spin–orbit coupling, in PySCF (18 atoms): 393 s on 8 vCPUs (AMD EPYC).", "ωB97X-D3(BJ) relaxations of an anion, in PySCF (18 atoms): 1,170 s on 8 vCPUs (AMD EPYC).", "ωB97X-D3(BJ) relaxations of a neutral species, with its vibrations, and its single points in four functionals and with spin–orbit coupling, and its ions at that structure, its Hartree–Fock orbitals and its dipole in small fields, in PySCF, 4 runs (4 to 14 atoms): 35 to 789 s each on 4 vCPUs (AMD EPYC).", "CCSD(T) in a quadruple-zeta basis, in PySCF, 5 runs (13 to 14 atoms): 91 to 793 s each on 8 vCPUs (AMD EPYC, Intel Xeon).", "ωB97X-D3(BJ) relaxations of a cation, with its vibrations, and its single points in four functionals and with spin–orbit coupling, in PySCF, 4 runs (4 to 14 atoms): 17 to 253 s each on 4 vCPUs (AMD EPYC).", "ωB97X-D3(BJ) relaxations of an anion, in PySCF, 3 runs (5 to 14 atoms): 32 to 507 s each on 4 vCPUs (AMD EPYC).", "CCSD(T) in a quadruple-zeta basis, in PySCF, 5 runs (4 to 5 atoms): 9 to 14 s each on 4 vCPUs (AMD EPYC).", "ωB97X-D3(BJ) relaxations of an anion, with its vibrations, and its single points in four functionals and with spin–orbit coupling, in PySCF (4 atoms): 29 s on 4 vCPUs (AMD EPYC)."]}